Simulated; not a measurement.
{"formula": "GdIn3", "space_group": "Pm-3m", "property": "relaxed structure and ground state", "method": {"name": "vdW-DF-cx", "program": "VASP 6.6.1", "in_general": "The crystal is relaxed with density functional theory in VASP, a plane-wave PAW code, using vdW-DF-cx, a nonlocal van der Waals functional, with spin. DFT starts from a learned potential's guess (PET-MAD or PET-OMat) where that lies near the starting structure, and from the starting structure too where the guess goes far. A few collinear magnetic orders are tried wherever a moment survives, and the relaxation keeps the starting symmetry unless such an order lowers it. All this is at 0 K, for perfectly ordered crystals, without zero-point energy, spin–orbit coupling or a Hubbard U. VASP gives the energies, forces and stresses, and our own optimiser moves the atoms and the cell, with the stress corrected for the finite cutoff."}, "values": {"volume_Å3_per_atom": 24.28, "density_g_per_cm3": 8.58, "formation_energy_eV_per_atom": -0.492, "band_gap_eV": 0.0, "magnetic_order": "antiferromagnetic", "net_spin_moment_μB_per_formula_unit": 0.0, "largest_atomic_spin_moment_μB": 7.0}, "structure": {"cell": {"a": 4.597}, "sites": [["Gd", "1a", 0, 0, 0], ["In", "3c", 0, 0.5, 0.5]], "relaxed_in": "vdW-DF-cx", "starting_structure": "a calculated one from the Materials Project", "before_relaxation": {"space_group": "Pm-3m", "cell": {"a": 4.639}, "sites": [["Gd", "1a", 0, 0, 0], ["In", "3c", 0, 0.5, 0.5]]}}, "notes_on_the_results": {"notes": ["Relaxed GdIn₃: space group Pm-3m, 4 atoms in the primitive cell, 24.28 Å³ per atom, 8.58 g/cm³", "Neighbours: Gd has 12 In at 3.25 Å [cuboctahedron]. In has 4 Gd at 3.25 Å and 8 In at 3.25 Å [cuboctahedron].", "Formation energy: −0.492 eV per atom, from hcp Gd (space group P6_3/mmc, antiferromagnetic in vdW-DF-cx, unlike the real metal) and tetragonal In (space group I4/mmm).", "Magnetism: antiferromagnetic, with no net moment. Spins are opposed in 1/3 of the Gd–Gd pairs at 4.60 Å and in 2/3 at 6.50 Å. The spins form alternating (100) layers, 4.6 Å apart. The moments within atomic spheres, whose radii are about 0.4 of each atom's shortest bond and so grow with it, are Gd ±7.00 μB.", "This is the lowest state found from four collinear starts. On the structure relaxed from parallel spins, rougher runs with fewer k-points give the states these energies in meV per Gd, by the share of Gd–Gd pairs that are opposed: this order (1/3 at 4.60 Å), −17.0; 2/3 at 4.60 Å, −15.9; all at 4.60 Å, −1.0; parallel, 0. With the full k-points, and relaxed only where that promised a gain, this state lies 12.7 meV per Gd below parallel spins. Relaxing this order promised next to no gain, so its structure is the one to which the parallel start relaxed.", "Band gap (vdW-DF-cx): none, so it is a metal. The density of states at the Fermi level, averaged over about 0.1 eV, is 0.55 per eV per atom."]}, "run_times": {"this_calculation": ["VASP, vdW-DF-cx single point, 6 runs (spin-polarised): from 30 s (4 atoms, 54 k-points, light settings) to 5.1 min (8 atoms, 512 k-points) on 16 vCPUs, summing to 14 min.", "The learned potential PET-OMat, finite-difference Hessian to precondition DFT's relaxation, 2 runs (4 atoms): 8 to 9 s each on 4 vCPUs (AMD EPYC).", "VASP, vdW-DF-cx relaxation, 2 runs (4 atoms, spin-polarised): 2.3 min (256 k-points, 4 steps) and 3.8 min (1,024 k-points, 3 steps) on 16 vCPUs (Intel Xeon).", "VASP, vdW-DF-cx single point with band energies (8 atoms, 512 k-points, bands at 65 k-points, spin-polarised): 13 min on 16 vCPUs (Intel Xeon).", "Together these used 8.7 vCPU-hours."]}}